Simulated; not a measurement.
{"material": "Au(001) on BN(110) (zinc blende structure)", "family": "metal films on covalent crystals", "design": {"metal": "Au(001)", "substrate": "cBN(110)"}, "interface": "Au(001) on BN(110) (zinc blende structure)", "metal_structure": "fcc", "model": "A clean film on a clean face, at 0 K. It is strained to a common cell with at least six of its atoms to a layer, and never to a smaller one or a multiple of that, even where the two lattices match, so it usually meets the face at many different sites. The work of adhesion is the work to part them, or twice the metal's surface energy if that is less. The contact angle follows from it by the Young–Dupré equation.", "method": "r²SCAN+rVV10 with PAW at 450 eV, in the DFT code. The learned potential PET-MAD searched for the face's reconstruction and the film's placing, and DFT relaxed the lowest that it found, with the ceramic's lower half held and the film's outer layers rigid. There is no dipole correction. Each material's crystal and surface energy, and an insulator's band edges, were calculated once beforehand, and aren't among this design's timed runs.", "check_against_measurements": {"summary": "This method failed its check. The work of adhesion was compared with published wetting, mostly read at second hand. Nearly all is of liquid drops, whose works were divided by 0.78, the median ratio of the liquids' measured tensions to the calculated surface energies. On 27 pairs, changes were 0.65 J/m² off, where 0.45 was allowed and predicting none gives 0.61, and the values were 0.7 J/m² too high on average, perhaps because the measured faces were oxidised. Changes of metal on one crystal were 0.44 off, against 0.70, and changes of crystal 0.92, against 0.36. The angle was not scored, and the height and the barrier are unchecked. Only six of the listed crystals were compared, and no film of Sb, Bi or a compound.", "properties": {}}, "work_of_adhesion_J_per_m2": 0.66, "work_to_part_J_per_m2": 0.66, "work_to_part_before_sides_relax_J_per_m2": 1.05, "work_to_part_by_PET_MAD_J_per_m2": 0.17, "given_back_as_sides_relax_J_per_m2": {"film": 0.06, "ceramic": 0.33}, "contact_angle_degrees": 122, "metal_surface_energy_J_per_m2": 1.39, "ceramic_surface_energy_mean_of_both_faces_J_per_m2": 3.31, "first_layer_above_highest_ceramic_atom_angstrom": 2.26, "first_layer_to_nearest_ceramic_atom": {"Au–B": {"least_angstrom": 2.36, "mean_angstrom": 2.68, "film_atoms": 8, "film_atoms_near_the_least": 4, "near_means_within_angstrom": 0.35}, "Au–N": {"least_angstrom": 2.39, "mean_angstrom": 2.65, "film_atoms": 8, "film_atoms_near_the_least": 5, "near_means_within_angstrom": 0.35}}, "in_the_top_angstrom_of_a_cell_of_the_bare_face": "1 N and 1 B", "area_angstrom2": 64.4, "film_principal_strains": [0.0223, -0.0634], "angle_as_laid_between_film_shortest_in_plane_bond_and_face_shortest_repeat_degrees": 8.9, "k_mesh": [4, 3, 1], "electron_barrier_with_HSE06_edges_eV": 2.75, "ceramic_HSE06_gap_on_its_mesh_eV": 5.8, "barrier_range_over_the_middle_atoms_eV": 0.48, "barrier_definition": "The bulk's HSE06 conduction edge, lined up on the electrostatic potential at the slab's middle atoms, less the slab's r²SCAN+rVV10 Fermi level. The range is the span of those atoms' line-ups. That span is between single sites of a thin, relaxed slab, and isn't the mean's error. In 173 test designs the innermost atoms alone moved the mean by at most about 0.25 eV.", "bulk_HSE06_and_r2SCAN_edges_seconds_on_16_CPUs": 7, "structure_relaxed_by_PET_MAD": {"cell_angstrom": [[-5.101, 3.607, 0.0], [-7.651, -7.213, 0.0], [0.0, 0.0, 27.624]], "elements": ["B", "B", "B", "B", "B", "B", "B", "N", "N", "N", "N", "N", "N", "N", "B", "B", "B", "B", "B", "B", "B", "N", "N", "N", "N", "N", "N", "N", "B", "B", "B", "B", "B", "B", "B", "N", "N", "N", "N", "N", "N", "N", "B", "B", "B", "B", "B", "B", "B", "N", "N", "N", "N", "N", "N", "N", "B", "B", "B", "B", "B", "B", "B", "N", "N", "N", "N", "N", "N", "N", "B", "B", "B", "B", "B", "B", "B", "N", "N", "N", "N", "N", "N", "N", "B", "B", "B", "B", "B", "B", "B", "N", "N", "N", "N", "N", "N", "N", "Au", "Au", "Au", "Au", "Au", "Au", "Au", "Au", "Au", "Au", "Au", "Au", "Au", "Au", "Au", "Au", "Au", "Au", "Au", "Au", "Au", "Au", "Au", "Au", "Au", "Au", "Au", "Au", "Au", "Au", "Au", "Au"], "positions_angstrom": [[-8.925, -1.991, 5.712], [-6.375, -1.991, 5.712], [-6.375, 1.615, 5.712], [-3.825, -1.991, 5.712], [-3.825, 1.615, 5.712], [-8.925, -5.598, 5.712], [-6.375, -5.598, 5.712], [-10.201, -2.654, 5.5], [-7.65, -2.654, 5.5], [-7.65, 0.953, 5.5], [-5.1, -2.654, 5.5], [-5.1, 0.953, 5.5], [-2.55, 0.953, 5.5], [-7.65, -6.26, 5.5], [-10.201, -3.619, 6.72], [-7.651, -3.619, 6.72], [-7.651, -0.013, 6.72], [-5.1, -3.619, 6.72], [-5.1, -0.013, 6.72], [-2.55, -0.013, 6.72], [-5.1, 3.594, 6.72], [-8.926, -0.888, 6.745], [-6.375, -0.888, 6.745], [-1.275, -0.888, 6.745], [-3.825, -0.888, 6.745], [-11.476, -4.495, 6.745], [-8.926, -4.495, 6.745], [-6.375, -4.495, 6.745], [-8.926, -1.813, 8.065], [-6.376, -1.813, 8.065], [-6.376, 1.793, 8.065], [-3.825, -1.813, 8.065], [-3.825, 1.793, 8.065], [-8.926, -5.42, 8.065], [-6.376, -5.42, 8.065], [-10.201, -2.712, 8.053], [-7.651, -2.712, 8.053], [-7.651, 0.895, 8.053], [-5.1, -2.712, 8.053], [-5.1, 0.895, 8.053], [-2.55, 0.895, 8.053], [-7.651, -6.318, 8.053], [-10.201, -3.607, 9.327], [-7.651, -3.607, 9.327], [-7.651, -0.0, 9.327], [-5.101, -3.607, 9.327], [-5.101, -0.0, 9.327], [-2.55, -0.0, 9.327], [0.0, 0.0, 9.327], [-8.926, -0.902, 9.327], [-6.376, -0.902, 9.327], [-1.275, -0.902, 9.327], [-3.826, -0.902, 9.327], [-3.826, 2.705, 9.327], [-8.926, -4.508, 9.327], [-6.376, -4.508, 9.327], [-8.929, -1.807, 10.579], [-6.378, -1.806, 10.58], [-6.373, 1.8, 10.583], [-3.825, -1.806, 10.582], [-3.822, 1.799, 10.584], [-8.925, -5.415, 10.583], [-6.377, -5.415, 10.581], [-10.202, -2.704, 10.608], [-7.653, -2.703, 10.611], [-7.651, 0.902, 10.61], [-5.103, -2.703, 10.611], [-5.099, 0.9, 10.607], [-2.548, 0.899, 10.605], [-7.65, -6.313, 10.605], [-10.202, -3.612, 11.912], [-7.655, -3.61, 11.912], [-7.652, 0.004, 11.908], [-5.106, -3.606, 11.909], [-5.097, 0.003, 11.909], [-2.546, -0.001, 11.908], [-5.097, 3.602, 11.91], [-8.929, -0.869, 11.915], [-6.377, -0.874, 11.913], [-1.272, -0.886, 11.911], [-3.824, -0.882, 11.911], [-11.473, -4.491, 11.912], [-8.925, -4.486, 11.915], [-6.378, -4.48, 11.917], [-8.934, -1.969, 12.931], [-6.381, -1.965, 12.936], [-6.365, 1.635, 12.953], [-3.821, -1.967, 12.945], [-3.816, 1.63, 12.956], [-8.923, -5.587, 12.949], [-6.38, -5.583, 12.94], [-10.203, -2.638, 13.146], [-7.656, -2.63, 13.163], [-7.648, 0.963, 13.173], [-5.103, -2.632, 13.175], [-5.094, 0.953, 13.156], [-2.545, 0.95, 13.142], [-7.648, -6.258, 13.138], [-4.474, -0.274, 15.736], [-1.619, -0.724, 15.807], [-3.883, 2.44, 15.821], [-8.012, -2.556, 15.746], [-5.105, -3.014, 15.7], [-7.334, 0.153, 15.687], [-8.699, -5.232, 15.838], [-10.928, -2.087, 15.796], [-5.646, 1.305, 17.915], [-2.77, 0.862, 17.943], [0.122, 0.421, 17.953], [-9.092, -0.934, 17.858], [-6.255, -1.388, 17.846], [-3.413, -1.846, 17.871], [-9.739, -3.626, 17.938], [-6.851, -4.081, 17.901], [-4.489, -0.241, 20.074], [-1.62, -0.692, 20.074], [-3.851, 2.464, 20.074], [-7.995, -2.496, 20.074], [-5.126, -2.946, 20.074], [-7.358, 0.209, 20.074], [-8.633, -5.2, 20.074], [-10.864, -2.045, 20.074], [-5.604, 1.336, 22.124], [-2.735, 0.886, 22.124], [0.134, 0.435, 22.124], [-9.111, -0.918, 22.124], [-6.242, -1.368, 22.124], [-3.373, -1.819, 22.124], [-9.749, -3.623, 22.124], [-6.88, -4.073, 22.124]]}, "structure_relaxed_by_DFT": {"cell_angstrom": [[-5.101, 3.607, 0.0], [-7.651, -7.213, 0.0], [0.0, 0.0, 27.624]], "elements": ["B", "B", "B", "B", "B", "B", "B", "N", "N", "N", "N", "N", "N", "N", "B", "B", "B", "B", "B", "B", "B", "N", "N", "N", "N", "N", "N", "N", "B", "B", "B", "B", "B", "B", "B", "N", "N", "N", "N", "N", "N", "N", "B", "B", "B", "B", "B", "B", "B", "N", "N", "N", "N", "N", "N", "N", "B", "B", "B", "B", "B", "B", "B", "N", "N", "N", "N", "N", "N", "N", "B", "B", "B", "B", "B", "B", "B", "N", "N", "N", "N", "N", "N", "N", "B", "B", "B", "B", "B", "B", "B", "N", "N", "N", "N", "N", "N", "N", "Au", "Au", "Au", "Au", "Au", "Au", "Au", "Au", "Au", "Au", "Au", "Au", "Au", "Au", "Au", "Au", "Au", "Au", "Au", "Au", "Au", "Au", "Au", "Au", "Au", "Au", "Au", "Au", "Au", "Au", "Au", "Au"], "positions_angstrom": [[-8.925, -1.991, 5.712], [-6.375, -1.991, 5.712], [-6.375, 1.615, 5.712], [-3.825, -1.991, 5.712], [-3.825, 1.615, 5.712], [-8.925, -5.598, 5.712], [-6.375, -5.598, 5.712], [-10.201, -2.654, 5.5], [-7.65, -2.654, 5.5], [-7.65, 0.953, 5.5], [-5.1, -2.654, 5.5], [-5.1, 0.953, 5.5], [-2.55, 0.953, 5.5], [-7.65, -6.26, 5.5], [-10.201, -3.619, 6.72], [-7.651, -3.619, 6.72], [-7.651, -0.013, 6.72], [-5.1, -3.619, 6.72], [-5.1, -0.013, 6.72], [-2.55, -0.013, 6.72], [-5.1, 3.594, 6.72], [-8.926, -0.888, 6.745], [-6.375, -0.888, 6.745], [-1.275, -0.888, 6.745], [-3.825, -0.888, 6.745], [-11.476, -4.495, 6.745], [-8.926, -4.495, 6.745], [-6.375, -4.495, 6.745], [-8.926, -1.813, 8.065], [-6.376, -1.813, 8.065], [-6.376, 1.793, 8.065], [-3.825, -1.813, 8.065], [-3.825, 1.793, 8.065], [-8.926, -5.42, 8.065], [-6.376, -5.42, 8.065], [-10.201, -2.712, 8.053], [-7.651, -2.712, 8.053], [-7.651, 0.895, 8.053], [-5.1, -2.712, 8.053], [-5.1, 0.895, 8.053], [-2.55, 0.895, 8.053], [-7.651, -6.318, 8.053], [-10.201, -3.607, 9.327], [-7.651, -3.607, 9.327], [-7.651, 0.0, 9.327], [-5.101, -3.607, 9.327], [-5.101, 0.0, 9.327], [-2.55, 0.0, 9.327], [0.0, 0.0, 9.327], [-8.926, -0.902, 9.327], [-6.376, -0.902, 9.327], [-1.275, -0.902, 9.327], [-3.826, -0.902, 9.327], [-3.826, 2.705, 9.327], [-8.926, -4.508, 9.327], [-6.376, -4.508, 9.327], [-8.932, -1.814, 10.583], [-6.379, -1.809, 10.584], [-6.368, 1.798, 10.613], [-3.822, -1.808, 10.593], [-3.819, 1.793, 10.613], [-8.924, -5.425, 10.602], [-6.38, -5.426, 10.59], [-10.203, -2.712, 10.599], [-7.654, -2.708, 10.602], [-7.651, 0.9, 10.604], [-5.104, -2.706, 10.602], [-5.096, 0.896, 10.604], [-2.545, 0.893, 10.6], [-7.648, -6.321, 10.598], [-10.204, -3.637, 11.923], [-7.66, -3.626, 11.916], [-7.653, 0.009, 11.911], [-5.111, -3.612, 11.907], [-5.092, 0.004, 11.916], [-2.533, -0.018, 11.915], [-5.094, 3.575, 11.921], [-8.932, -0.869, 11.896], [-6.38, -0.874, 11.893], [-1.266, -0.908, 11.909], [-3.822, -0.894, 11.896], [-11.469, -4.512, 11.92], [-8.924, -4.496, 11.915], [-6.378, -4.483, 11.907], [-8.935, -1.954, 12.921], [-6.39, -1.945, 12.924], [-6.369, 1.704, 13.127], [-3.833, -1.938, 12.983], [-3.808, 1.667, 13.108], [-8.912, -5.565, 13.035], [-6.373, -5.569, 12.966], [-10.192, -2.641, 13.103], [-7.658, -2.626, 13.123], [-7.67, 0.937, 13.149], [-5.121, -2.636, 13.136], [-5.091, 0.903, 13.144], [-2.528, 0.912, 13.108], [-7.632, -6.271, 13.093], [-4.42, -0.299, 15.297], [-1.523, -0.758, 15.192], [-3.866, 2.51, 15.31], [-8.101, -2.494, 15.561], [-5.143, -2.976, 15.503], [-7.337, 0.138, 15.407], [-8.777, -5.132, 15.44], [-11.047, -1.969, 15.532], [-5.635, 1.367, 17.506], [-2.8, 0.9, 17.515], [0.024, 0.446, 17.563], [-9.135, -0.872, 17.593], [-6.248, -1.316, 17.539], [-3.384, -1.768, 17.496], [-9.858, -3.595, 17.599], [-6.944, -4.038, 17.619], [-4.541, -0.203, 19.685], [-1.672, -0.654, 19.685], [-3.904, 2.502, 19.685], [-8.048, -2.457, 19.685], [-5.179, -2.908, 19.685], [-7.41, 0.248, 19.685], [-8.685, -5.162, 19.685], [-10.917, -2.006, 19.685], [-5.657, 1.375, 21.736], [-2.788, 0.924, 21.736], [0.081, 0.474, 21.736], [-9.164, -0.879, 21.736], [-6.294, -1.33, 21.736], [-3.426, -1.781, 21.736], [-9.801, -3.584, 21.736], [-6.932, -4.035, 21.736]]}, "run_times": ["search of a film's placings with PET-MAD (130 atoms): 55 s on 16 vCPUs (AMD EPYC).", "r²SCAN+rVV10 relaxation of a slab, 5 runs (32 to 130 atoms): 69 to 923 s each on 16 vCPUs (Intel Xeon).", "r²SCAN+rVV10 levels of a slab (130 atoms): 65 s on 16 vCPUs (Intel Xeon)."]}